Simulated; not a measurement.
{"formula": "YMg3Rh", "space_group": "P2_1/m", "property": "relaxed structure and formation energy", "method": {"name": "r²SCAN", "program": "dft", "known_error": "On alloys and other crystals with few anions or none in our tests, it missed measured formation enthalpies by 0.05 eV per atom and volumes by 1.5% on average. Its competing phases and elements may have used one too. Put on one zero, their energies agreed within 0.13 meV per atom in nine of ten, but about one magnetic run in fifty ended in another state."}, "notes": ["A learned potential took the relaxation's first steps, and DFT finished it. No distortion of lower symmetry was looked for, except any that an order of spins or orbitals brings, so the crystal may be unstable against one.", "The hull is built from a list of measured and predicted phases of these elements, in the same method. Most of those were relaxed by a learned potential and then loosely by DFT, which in a few left the potential's cell as it was.", "In our tests the cohesive energies of 22 transition metals missed by 0.4 eV per atom on average, and a compound carries its elements' errors in proportion.", "The states at the Fermi level are averaged over about 0.1 eV.", "A label such as Mg1 counts that element's sites, in the structure's order.", "The formation energy is relative to hcp Y (ferromagnetic in r²SCAN, unlike the real metal; the moments lower that metal by about 40 meV per Y atom), hcp Mg and fcc Rh.", "Our list of phases has no other structure of this formula, so none was compared."], "caution": "Some of these results are doubtful; see the notes after them.", "structure": {"cell": {"a": 5.331, "b": 5.862, "c": 7.014, "beta": 95.24}, "sites": [["Y", "2e", 0.1282, 0.25, 0.4023], ["Mg", "2e", -0.0781, 0.25, 0.8918], ["Mg", "4f", 0.4098, 0.5005, 0.7891], ["Rh", "2e", 0.6562, 0.25, 0.5344]], "relaxed_in": "r²SCAN", "before_relaxation": {"source": "a calculated one from the Alexandria database", "space_group": "P2_1/m", "cell": {"a": 5.399, "b": 5.836, "c": 7.345, "beta": 106.98}, "sites": [["Y", "2e", 0.1059, 0.25, 0.4034], ["Mg", "2e", 0.0209, 0.25, 0.8896], ["Mg", "4f", 0.4943, 0.5013, 0.7923], ["Rh", "2e", 0.6675, 0.25, 0.5341]]}}, "values": {"formation_energy_eV_per_atom": -0.383, "energy_above_hull_meV_per_atom": 20, "cohesive_energy_eV_per_atom": 3.32, "band_gap_eV": 0.0, "states_at_fermi_level_per_eV_per_atom": 0.43, "unenhanced_sommerfeld_coefficient_mJ_per_K2_per_mol_of_atoms": 1.02, "density_g_per_cm3": 4.03, "volume_Å3_per_atom": 21.83, "magnetic_order": "none", "dimensions_of_bonding": 3, "is_polar": false, "nearest_neighbours_Å": {"Mg–Rh": 2.7, "Y–Rh": 2.76}, "neighbours": {"Y": "4 Rh (1 at 2.76, 1 at 2.88 and 2 at 3.16 Å), 10 Mg at 3.26 to 3.70 Å and 2 Y at 3.56 Å", "Mg1": "1 Rh at 2.76 Å, 8 Mg (4 at 3.13, 2 at 3.32 and 2 at 3.37 Å) and 4 Y (2 at 3.58, 1 at 3.65 and 1 at 3.70 Å)", "Mg2": "2 Rh at 2.70 and 2.74 Å, 6 Mg at 2.93 to 3.32 Å and 3 Y (1 at 3.26, 1 at 3.32 and 1 at 3.39 Å)", "Rh": "5 Mg (2 at 2.70, 2 at 2.74 and 1 at 2.76 Å) and 4 Y (1 at 2.76, 1 at 2.88 and 2 at 3.16 Å)"}, "shortest_distances_of_other_pairs_Å": {"Rh–Rh": 3.38}, "lowest_mixture_of_other_formulas": [{"formula": "YMgRh", "space_group": "Pnma", "share_of_atoms": 0.451, "formation_energy_eV_per_atom": -0.664, "structure_is_by_analogy": true}, {"formula": "Mg44Rh7", "space_group": "F-43m", "share_of_atoms": 0.301, "formation_energy_eV_per_atom": -0.228, "structure_is_from": "the Materials Project"}, {"formula": "Y6Mg23Rh", "space_group": "Fm-3m", "share_of_atoms": 0.248, "formation_energy_eV_per_atom": -0.142, "structure_is_by_analogy": true}], "energy_above_that_mixture_meV_per_atom": 20}, "notes_on_the_results": {"notes": ["The crystal's relaxation moved far from the starting structure.", "No lower state came from starting with parallel spins."]}, "run_times": {"relaxation_and_ground_state": ["The learned potential PET-MAD, first guess at the structure, which DFT may not use (10 atoms): 12 s on 4 vCPUs (Intel Xeon).", "r²SCAN single point, 2 runs (10 atoms): 14 s (160 k-points, light settings) and 20 s (48 k-points, spin-polarised) on 4 vCPUs (AMD EPYC).", "r²SCAN single point, 3 runs (10 atoms): from 8 s (160 k-points, spin-polarised, light settings) to 10 s (420 k-points) on 16 vCPUs (AMD EPYC), summing to 27 s.", "r²SCAN relaxation, 2 runs (10 atoms): 10 s (168 k-points, 5 steps) and 18 s (200 k-points, 8 steps) on 16 vCPUs (AMD EPYC).", "r²SCAN single point with band energies (10 atoms, 224 k-points, bands at 301 k-points): 15 s on 16 vCPUs (AMD EPYC).", "Together these used 22 vCPU-minutes."]}}